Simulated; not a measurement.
{"formula": "Sc2Zn", "space_group": "Pnma", "property": "magnetic ground state among collinear orders", "method": {"name": "r²SCAN", "program": "dft", "known_error": "On metals with no moment on V to Ni or in an f shell in our tests, it told rightly whether a magnet has a net moment or is an antiferromagnet in 4 of 7, gave moments to 7 of 18 that have no magnetic order, and made weak magnets' moments several times too large. Its competing phases and elements may have used any of our builds. Put on one zero, their energies agreed within 0.13 meV per atom in nine of ten, but about one magnetic run in fifty ended in another state."}, "values": {"magnetic_order": "none", "kind_of_order_is_decided_in_this_method": true, "net_moment_μB_per_formula_unit": 0.0}, "structure": {"cell": {"a": 6.232, "b": 4.696, "c": 8.38}, "sites": [["Sc", "4c", 0.0178, 0.25, 0.2004], ["Sc", "4c", 0.1778, 0.25, 0.5746], ["Zn", "4c", 0.2297, 0.25, 0.9012]], "relaxed_in": "r²SCAN", "starting_structure": "a calculated one from the Open Quantum Materials Database"}, "ground_state": {"method": "r²SCAN", "program": "dft", "energy_above_hull_meV_per_atom": 0}, "notes_on_the_results": {"notes": ["No lower state came from starting with parallel or opposed spins."]}}